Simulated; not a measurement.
{"formula": "Cu2FeSiSe4", "space_group": "I-42m", "property": "piezoelectric response", "method": {"name": "r²SCAN, from the Berry phases and stresses of strained cells, the Born charges and the vibrations at Γ, at 0 K, with those charges from Berry phases, and with the electronic permittivity in PBEsol+U (U = 3.5 eV on Fe), in its magnetic order and averaged over that order's domains", "program": "dft", "known_error": "In our tests of r²SCAN on three crystals like wurtzite, d₃₃ was 2 to 20% from the measured one, and a soft crystal's coefficients, or those whose electrons' and atoms' parts largely cancel, can be much further off; none of those tests was on a magnet."}, "notes": ["The coefficients are the independent ones of one structural domain, in Voigt's notation, with x along a and y in the plane of a and b. e is for a held strain, and d for a free crystal.", "The remaining notes are on the crystal's structure and ground state.", "r²SCAN can choose the wrong magnetic order, or give one to a crystal that really has none."], "caution": "Some of these results are doubtful; see the notes after them.", "structure": {"cell": {"a": 5.563, "c": 10.885}, "sites": [["Cu", "4d", 0, 0.5, 0.25], ["Fe", "2a", 0, 0, 0], ["Si", "2b", 0, 0, 0.5], ["Se", "8i", 0.2384, 0.2384, 0.3758]], "relaxed_in": "r²SCAN", "starting_structure": "a calculated one from the Materials Project"}, "values": {"largest_longitudinal_e_C_per_m2": 0.04, "largest_longitudinal_d_pC_per_N": 0.6, "largest_shear_d_pC_per_N": 2.5, "size_of_hydrostatic_d_pC_per_N": 0.0, "largest_longitudinal_g_mV_m_per_N": 5.6, "largest_thickness_coupling_k2_percent": 0.0, "largest_shear_thickness_coupling_k2_percent": 0.2, "largest_clamped_film_e31f_C_per_m2": 0.11, "largest_harvesting_figure_GPa": 0.1, "e_C_per_m2": {"e14": 0.1, "e36": -0.08}, "d_pC_per_N": {"d14": 2.5, "d36": -1.9}, "elastic_constants_GPa": {"C11": 96.1, "C12": 64.5, "C13": 57.8, "C33": 93.8, "C44": 38.2, "C66": 42.8}}, "ground_state": {"method": "r²SCAN", "program": "dft", "energy_above_hull_meV_per_atom": 19, "magnetic_order": "antiferromagnetic"}, "notes_on_the_results": {"notes": ["Perturbation theory here doesn't take r²SCAN with spin, so the electronic permittivity, on which k² and g rest in part, is PBEsol+U's. HSE06 gave no electronic permittivity. The response to a field didn't converge with the k-points of our usual mesh, and no finer one was run. So PBEsol stood in for HSE06, with a U of 3.5 eV on Fe. In our tests PBEsol+U's value was 8 to 34% above HSE06's in seven magnets, and 81% in one with a narrow gap, so it doesn't compare well with another crystal's in HSE06.", "The longitudinal e is largest in size along (x, y, z) = (0.58, 0.58, 0.58), at +0.04 C/m². Of that, +0.69 comes from the electrons with the atoms held, and −0.65 from the atoms' shifts.", "A plate's most nearly longitudinal thickness vibration has a coupling k² of under 0.1%, however the plate is cut. A shear thickness vibration's k² is up to 0.2%, with the normal along the lattice's [110]. Its motion is along (x, y, z) = (0.00, 0.00, 1.00), with an e of 0.10 C/m² in size and a stiffness at zero field of 38.2 GPa. The static permittivity along that normal is 12.0.", "In a film that its substrate holds in the plane, the transverse coefficient e₃₁,f, which is the charge on its faces for a stretch in the plane, is up to 0.11 C/m² in size, with the film's normal along (x, y, z) = (0.43, 0.43, 0.79). With that normal, e₃₁,f is −0.11 C/m² for a stretch along (x, y, z) = (−0.56, −0.56, 0.61), against +0.04 for one across that. Of the −0.11, −0.37 comes from the electrons with the atoms held, and +0.26 from the atoms' shifts, to which the vibration at 381 cm⁻¹ (83% Si and 16% Se, by kinetic energy) gives +0.19. The harvesting figure e₃₁,f²/ε is up to 0.1 GPa, with the normal along (x, y, z) = (0.43, 0.43, 0.79), where the film's relative permittivity is 11.9.", "In size, the largest longitudinal d is 0.6 pC/N, along (x, y, z) = (0.58, 0.58, 0.58). The largest voltage coefficient g of a plate with electrodes on its faces, which is d over the free crystal's permittivity, both along its normal, is 5.6 mV m/N, along (x, y, z) = (0.58, 0.58, 0.58). The largest shear coefficient of any cut is 2.5 pC/N in size, with the field along a, and the shear in the plane normal to the field. The crystal isn't polar, so an equal pressure on all sides gives no polarisation.", "The electrons' and the atoms' parts largely cancel, so e and the figures that follow from it are rough.", "For comparison, the crystal was relaxed again and calculated wholly in PBEsol, with a U of 3.5 eV on Fe. Its volume there is 1.2% smaller. That gives a largest longitudinal e of 0.07 C/m² and d of 1.0 pC/N. That relaxation, and any run in PBEsol with phonons or Berry phases, count in this record's times, but not in its values.", "The remaining notes are on the crystal's structure and ground state.", "Without a U, the gap in r²SCAN of a compound with moments on an open d shell can be several times too narrow."]}, "run_times": {"this_property": ["r²SCAN finite-difference Γ-point phonons with their ground state (16 atoms, 81 k-points, spin-polarised): 29 min on 16 vCPUs (AMD EPYC).", "r²SCAN single point with Berry-phase polarisation, 25 runs (16 atoms, 7×7×7 k-mesh, spin-polarised): 5.9 to 14 min each on 16 vCPUs (AMD EPYC), summing to 4.4 h.", "r²SCAN single point with Berry-phase polarisation, 9 runs (16 atoms, 8×8×8 k-mesh, spin-polarised): 7.4 to 16 min each on 32 vCPUs (AMD EPYC), summing to 1.7 h.", "HSE06 single point (16 atoms, 30 k-points, spin-polarised): 98 s on 16 vCPUs (AMD EPYC).", "HSE06 DFPT permittivity and Born charges with their ground state (16 atoms, 30 k-points, spin-polarised): 85 min on 32 vCPUs (AMD EPYC).", "PBEsol+U single point, 6 runs (16 atoms, spin-polarised): from 10 s (24 k-points, light settings) to 48 s (25 k-points, light settings) on 4 vCPUs, summing to 2.6 min.", "PBEsol+U single point, 3 runs (16 atoms, spin-polarised): from 16 s to 31 s (both of those: 120 k-points) on 16 vCPUs (AMD EPYC), summing to 77 s.", "PBEsol+U search for the lowest filling of the orbitals, 3 runs (16 atoms, spin-polarised, light settings): from 26 s (12 k-points) to 94 s (15 k-points) on 4 vCPUs, summing to 2.7 min.", "PBEsol+U single point with band energies, 5 runs (16 atoms, 120 k-points, spin-polarised): from 20 s (bands at 15 k-points) to 75 s (bands at 141 k-points) on 16 vCPUs (AMD EPYC), summing to 3.5 min.", "PBEsol+U DFPT permittivity and Born charges with their ground state, 3 runs (16 atoms, spin-polarised): from 7.5 min (81 k-points, 160-point k-mesh for the field's response in a reduced basis) to 3.7 h (288 k-points) on 32 vCPUs, summing to 4.4 h.", "PBEsol+U relaxation (16 atoms, 64 k-points, spin-polarised, 5 steps): 21 s on 16 vCPUs (AMD EPYC).", "PBEsol+U DFPT Γ-point phonons, permittivity and Born charges with their ground state (16 atoms, 81 k-points, 160-point k-mesh for the field's response in a reduced basis, spin-polarised): 61 min on 32 vCPUs (AMD EPYC).", "PBEsol+U single point with Berry-phase polarisation, 9 runs (16 atoms, 6×6×6 k-mesh, spin-polarised): 3.7 to 8.2 min each on 16 vCPUs (AMD EPYC), summing to 48 min.", "Together these used 365 vCPU-hours."]}}